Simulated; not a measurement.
{"formula": "LaScZn", "space_group": "P4/nmm", "property": "electric field gradients and quadrupole couplings", "method": {"name": "r²SCAN", "program": "dft", "known_error": "In our tests on 74 crystals, 83 quadrupole couplings of various elements lay typically 10% from the measured ones, and within 25% four times in five, though small ones can be far off."}, "notes": ["The gradients are for atoms at rest. Vzz is the tensor's principal value of largest size. A coupling is the size of eQVzz/h, for the isotope's tabulated quadrupole moment Q (Stone, IAEA, INDC(NDS)-0833, 2021)."], "caution": "Some of these results are doubtful; see the notes after them.", "structure": {"origin_choice": 2, "cell": {"a": 4.704, "c": 7.107}, "sites": [["La", "2c", 0.25, 0.25, 0.3754], ["Sc", "2a", 0.75, 0.25, 0], ["Zn", "2c", 0.25, 0.25, 0.7903]], "relaxed_in": "r²SCAN", "starting_structure": "a calculated one from the Alexandria database"}, "values": {"sites": {"La": {"Vzz_1e21_V_per_m2": 2.92, "asymmetry": 0.0, "isotope": "139La", "quadrupole_coupling_size_MHz": 14.6, "highest_NQR_line_MHz": 3.12}, "Sc": {"Vzz_1e21_V_per_m2": 1.28, "asymmetry": 0.0, "Vzz_axis": "along c", "isotope": "45Sc", "quadrupole_coupling_size_MHz": 6.82, "highest_NQR_line_MHz": 1.46}, "Zn": {"Vzz_1e21_V_per_m2": 3.51, "asymmetry": 0.0, "isotope": "67Zn", "quadrupole_coupling_size_MHz": 10.4, "highest_NQR_line_MHz": 3.11}}}, "ground_state": {"method": "r²SCAN", "program": "dft", "energy_above_hull_meV_per_atom": 29, "magnetic_order": "none"}, "notes_on_the_results": {"notes": ["At La and Zn, a coarser mesh of k-points may change the gradient by up to a quarter, or by 0.04 × 10²¹ V/m² where it is small."]}, "run_times": {"this_property": ["r²SCAN single point with electric field gradients (6 atoms, 2,592 k-points): 12 s on 16 vCPUs (AMD EPYC).", "r²SCAN single point with electric field gradients (6 atoms, 1,210 k-points): 21 s on 4 vCPUs (AMD EPYC).", "Together these used 4.6 vCPU-minutes."]}}